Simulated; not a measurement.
{"material": "SnSSe (Se–Sn–S from the bottom) on ZrSe₂, antiparallel", "series": ["One layer on ZrSe₂, antiparallel, on a common lattice: the upper layer changes", "SnSSe (Se–Sn–S from the bottom) on one layer, antiparallel, on a common lattice: the lower layer changes"], "method": "Plane-wave PAW DFT in VASP, with static nuclei and a dipole correction, for a free-standing stack. It's relaxed in r²SCAN+rVV10 at 380 eV and 12×12 k-points, and again in each of rev-vdW-DF2, optB86b-vdW and LDA, on that method's own lattice. The layers are strained to one lattice, at which their tensions cancel, so there is no moiré. HSE06-D3(BJ) gives single points on the r²SCAN+rVV10 structures, at 350 eV and 9×9 k-points. Levels are generalised Kohn–Sham ones, on the mesh and the lines of symmetry, or for HSE06 on its mesh and at the main method's edges and valleys. Spin–orbit coupling is left out unless it's named, and starts with spin were tried in r²SCAN+rVV10. Each layer's type of structure is assumed, and it may never have been made in that form. The whole upper layer is shifted along the cell's long diagonal, and at each shift only its mean place in the plane is held. Each stacking keeps its symmetry, which in the hollows is threefold. Barriers and stresses are read from a Fourier series through those energies and slopes. Real bilayers switch by moving their walls, so the barrier gives no coercive field. Where a gap is closed, or so small that the smearing lets charge cross it, those k-points are too few. So unless a doubt says otherwise, the levels there, and any step and moved electrons, are from single points with 30×30 k-points and a smearing of 0.01 eV. Two hollows whose steps are subtracted share those settings. A stacking's energy is also from those points if both it and the first hollow have one. The structures, modes, binding energies, sliding curves and barriers keep the usual settings. The FFT grids are set by hand, so that compared runs share them, and VASP warns wherever one is under its accurate size.", "definitions": "In the eclipsed stacking the facing anions lie over each other, and the hollow ones are a third and two thirds of the cell's long diagonal from it. A stacking's letters are its planes' sites from the bottom, with capitals for the anions and a space between layers. Two layers are parallel if the sites run the same way from the first plane of each to its second. The binding energy is against the layers alone on the same lattice, per area of one interface, and a spacing is between the facing planes of atoms. The potential's step is the electrostatic potential in the vacuum above less that below, and so is positive where the dipole points up. An electron's vacuum level is that much higher below than above. The polarisation is the dipole per area, which is ε₀ times the step. The moved electrons are those that cross the middle of a gap as the layers are put together.", "known_errors": ["Against measurements, r²SCAN+rVV10's mean absolute error, as a share of their mean, is 16% for the steps of BN's and four dichalcogenides' parallel stacks of 2 to 6 layers (chiefly Wang et al., arXiv:2108.07659, and Cao et al., arXiv:2407.20303; 14 values, mostly too low; 18% in changes between like cases, with 13 of 16 the right way; mark met); 2.8% for a BN bilayer's steps up to 1.7 GPa (arXiv:2609.30491; 5 values, mostly too high; 13% in changes between like cases, with 10 of 10 the right way; mark met); 6% for the splittings at K between the layers of WSe₂ (2 values; 36% in changes between like cases, with 1 of 1 the right way; mark met); 7% for bilayers' shear modes (10 values, mostly too low; 29% in changes between like cases, with 4 of 4 the right way; mark met); 6% for their breathing modes (7 values, mostly too low; 48% in changes between like cases, with 5 of 5 the right way; mark met); 51% for a shear wall's width in WS₂ (Weston et al., arXiv:1911.12664, who don't define it; 1 value, too high; mark missed); 0.3% for hexagonal layers' lattice constants, against their bulk crystals' (11 values, mostly too high; 2.2% in changes between like cases, with 53 of 53 the right way; mark met); 1.6% for the distances between layers' middles, against their bulk crystals' (13 values, mostly too high; 3.4% in changes between like cases, with 67 of 67 the right way; mark met). The marks are our own, and were set beforehand.", "Barriers and binding energies weren't checked against measurements. In an early sample of these bilayers, the bridge's energy differs from the RPA's by 6% (40 cases, and 30% at worst) in r²SCAN+rVV10, and by 77% (40 cases, mostly above, and 124% at worst) in HSE06-D3(BJ). Neither the RPA nor HSE06-D3(BJ) has its own spacings, on which that energy depends steeply.", "The LDA has no long-range dispersion. Its binding energies in an early sample of bilayers differ from r²SCAN+rVV10's by 34% (144 cases, mostly below, and 50% at worst).", "In an early sample, Quantum ESPRESSO differs from VASP by 7% (47 cases, mostly below, and at worst −9.9 against +1.9 mV) in the step, and 11% (56 cases, mostly below, and 18% at worst) in the bridge's energy. Each such percentage is the sum of the differences' sizes over the sum of the values'. A later case can differ by more than the sample's worst.", "A Janus layer's own step differs between the codes through Quantum ESPRESSO's potentials, which were made for PBE. In one MoSSe layer its step is 11% under VASP's with PseudoDojo's and 5% over with SG15's, while harder potentials move VASP's by under 2%.", "Band edges and gaps weren't checked against measurements. These methods' gaps, HSE06's included, are usually under a free layer's quasiparticle gap."], "doubts": ["Some of these results are doubtful; see the notes after them."], "layers_from_the_bottom": [{"layer": "ZrSe₂", "structure": "octahedral (T)", "r²SCAN+rVV10": {"own_lattice_constant_A": 3.791, "strain_percent": -0.76, "size_of_its_own_step_V": 0.0}}, {"layer": "SnSSe (Se–Sn–S from the bottom)", "structure": "octahedral (T)", "r²SCAN+rVV10": {"own_lattice_constant_A": 3.736, "strain_percent": 0.7, "size_of_its_own_step_V": 0.301}}], "symmetry": "The two hollow stackings aren't related by symmetry, so they can differ in energy, and their dipoles needn't be opposite.", "lattice_constant_A": {"r²SCAN+rVV10": 3.763, "rev-vdW-DF2": 3.763, "optB86b-vdW": 3.757, "LDA": 3.702}, "binding_energy_in_the_lower_hollow_meV_per_A2": {"r²SCAN+rVV10": 17.07, "LDA": 13.91}, "stackings": {"first hollow": {"sites": "AbC AcB", "spacing_A": {"r²SCAN+rVV10": 3.113, "rev-vdW-DF2": 2.993, "optB86b-vdW": 2.998, "LDA": 2.82}, "potential's_step_mV": {"r²SCAN+rVV10": -229.4, "rev-vdW-DF2": -246.9, "optB86b-vdW": -244.7, "LDA": -170.2, "HSE06-D3(BJ)": -266.1}, "upward_force_left_on_the_upper_layer_eV_per_A_per_cell": {"HSE06-D3(BJ)": -0.122}, "electrons_moved_up_1e12_per_cm2": {"r²SCAN+rVV10": [-0.95]}, "shear_mode_of_rigid_layers_per_cm": {"r²SCAN+rVV10": 16.3, "optB86b-vdW": 17.0, "LDA": 19.2}, "breathing_mode_of_rigid_layers_per_cm": {"r²SCAN+rVV10": 30.6, "rev-vdW-DF2": 32.0, "optB86b-vdW": 31.8, "LDA": 36.3}, "gap_eV": {"r²SCAN+rVV10": 0.739, "LDA": 0.239, "HSE06": 1.093}, "valence_and_conduction_edges_against_the_vacuum_above_eV": {"r²SCAN+rVV10": [-6.171, -5.433], "LDA": [-5.856, -5.617], "HSE06": [-6.394, -5.3]}, "their_places": {"r²SCAN+rVV10": ["Γ, with 99% and 1% on the layers from the bottom", "M, with 55% and 45% on the layers from the bottom"], "rev-vdW-DF2 with spin–orbit coupling": ["Γ, with 98% and 2% on the layers from the bottom", "M, with 4% and 96% on the layers from the bottom"], "HSE06": ["Γ, with 99% and 1% on the layers from the bottom", "M, with 97% and 3% on the layers from the bottom"]}}, "second hollow": {"sites": "AbC BaC", "energy_over_the_first_hollow_meV_per_cell": {"r²SCAN+rVV10": 15.02, "LDA": 30.05, "HSE06-D3(BJ)": 24.53}, "spacing_A": {"r²SCAN+rVV10": 3.214, "rev-vdW-DF2": 3.108, "optB86b-vdW": 3.114, "LDA": 2.972}, "potential's_step_mV": {"r²SCAN+rVV10": -335.4, "rev-vdW-DF2": -385.7, "optB86b-vdW": -381.8, "LDA": -350.8, "HSE06-D3(BJ)": -357.2}, "upward_force_left_on_the_upper_layer_eV_per_A_per_cell": {"HSE06-D3(BJ)": -0.114}, "electrons_moved_up_1e12_per_cm2": {"r²SCAN+rVV10": [1.27]}, "shear_mode_of_rigid_layers_per_cm": {"r²SCAN+rVV10": 12.2, "optB86b-vdW": 12.0, "LDA": 11.3}, "breathing_mode_of_rigid_layers_per_cm": {"r²SCAN+rVV10": 29.7, "rev-vdW-DF2": 30.5, "optB86b-vdW": 30.4, "LDA": 32.3}, "gap_eV": {"r²SCAN+rVV10": 0.658, "LDA": 0.135, "HSE06": 1.012}, "valence_and_conduction_edges_against_the_vacuum_above_eV": {"r²SCAN+rVV10": [-6.257, -5.599], "LDA": [-5.994, -5.859], "HSE06": [-6.467, -5.454]}, "their_places": {"r²SCAN+rVV10": ["Γ, with 99% and 1% on the layers from the bottom", "M, with 74% and 26% on the layers from the bottom"], "rev-vdW-DF2 with spin–orbit coupling": ["Γ, with 98% and 2% on the layers from the bottom", "M, with 72% and 28% on the layers from the bottom"], "HSE06": ["Γ, with 99% and 1% on the layers from the bottom", "M, with 78% and 22% on the layers from the bottom"]}}, "bridge": {"sites": "midway between the hollows", "energy_over_the_first_hollow_meV_per_cell": {"r²SCAN+rVV10": 21.68, "LDA": 30.8, "HSE06-D3(BJ)": 35.79}, "spacing_A": {"r²SCAN+rVV10": 3.264, "LDA": 2.991}, "potential's_step_mV": {"r²SCAN+rVV10": -265.9, "LDA": -234.1, "HSE06-D3(BJ)": -296.4}, "upward_force_left_on_the_upper_layer_eV_per_A_per_cell": {"HSE06-D3(BJ)": -0.114}}, "eclipsed": {"sites": "AbC CbA", "energy_over_the_first_hollow_meV_per_cell": {"r²SCAN+rVV10": 79.17, "LDA": 85.79, "HSE06-D3(BJ)": 130.52}, "spacing_A": {"r²SCAN+rVV10": 3.747, "rev-vdW-DF2": 3.622, "optB86b-vdW": 3.624, "LDA": 3.504}, "potential's_step_mV": {"r²SCAN+rVV10": -214.9, "rev-vdW-DF2": -243.0, "optB86b-vdW": -241.5, "LDA": -164.2, "HSE06-D3(BJ)": -248.6}, "upward_force_left_on_the_upper_layer_eV_per_A_per_cell": {"HSE06-D3(BJ)": -0.095}}}, "sliding_between_the_hollows": {"change_in_the_step_from_the_first_to_the_second_mV": {"r²SCAN+rVV10": -106.0, "rev-vdW-DF2": -138.8, "optB86b-vdW": -137.1, "LDA": -180.6, "HSE06-D3(BJ)": -91.1}, "half_the_change_in_polarisation_pC_per_m": {"r²SCAN+rVV10": 0.469, "rev-vdW-DF2": 0.614, "optB86b-vdW": 0.607, "LDA": 0.8, "HSE06-D3(BJ)": 0.403}, "methods_agree_on_that_change's_sign": "yes", "methods_agree_on_the_lower_hollow": "yes", "barrier_from_the_lower_hollow_meV_per_cell": {"r²SCAN+rVV10": 22.42, "LDA": 33.76}, "barrier_from_the_lower_hollow_meV_per_A2": {"r²SCAN+rVV10": 1.829, "LDA": 2.844}, "barrier_from_the_higher_hollow_meV_per_cell": {"r²SCAN+rVV10": 7.4, "LDA": 3.71}, "largest_shear_stress_out_of_the_lower_hollow_MPa": {"r²SCAN+rVV10": 377.0, "LDA": 545.0}}, "r²SCAN+rVV10_along_the_long_diagonal": {"shift_from_the_eclipsed_stacking_A": [0.0, 1.086, 2.172, 2.715, 3.258, 3.802, 4.345, 5.431], "energy_meV_per_cell": [79.17, 50.41, 0.0, 10.89, 21.68, 20.18, 15.02, 52.28], "spacing_A": [3.747, 3.487, 3.113, 3.187, 3.264, 3.255, 3.214, 3.502], "potential's_step_mV": [-214.9, -218.7, -229.4, -234.6, -265.9, -309.5, -335.4, -246.9]}, "r²SCAN+rVV10_structure_in_the_first_hollow": {"cell_A": [[3.2585, -1.8813, 0.0], [3.2585, 1.8813, 0.0], [0.0, 0.0, 24.0]], "fractional_positions": {"Se": "0.0000 0.0000 0.3061; 0.6667 0.6667 0.4379; 0.0000 0.0000 0.5676", "Zr": "0.3333 0.3333 0.3720", "Sn": "0.6667 0.6667 0.6340", "S": "0.3333 0.3333 0.6939"}}, "notes_on_the_results": {"doubts": ["In rev-vdW-DF2 with spin–orbit coupling and LDA the gap in the second hollow is under 0.15 eV, or closed (bands that overlap can show as a negative gap, or as a small positive one). So small a gap is rough, since the k-mesh and the smearing can move it by a few hundredths of an eV or more."]}, "run_times": ["r²SCAN+rVV10 relaxation in VASP, 15 runs (3 to 6 atoms): 43 to 476 s each on 8 vCPUs (AMD EPYC, Intel Xeon).", "r²SCAN+rVV10 relaxation in VASP, 6 runs (6 atoms): 275 to 846 s each on 16 vCPUs (AMD EPYC, Intel Xeon).", "r²SCAN+rVV10 single point and bands in VASP, 2 runs (6 atoms): 117 to 159 s each on 16 vCPUs (AMD EPYC).", "r²SCAN+rVV10 single points in VASP, 2 runs (6 atoms): 435 to 526 s each on 8 vCPUs (Intel Xeon).", "rev-vdW-DF2 relaxation in VASP, 18 runs (3 to 6 atoms): 24 to 753 s each on 8 vCPUs (AMD EPYC, Intel Xeon).", "rev-vdW-DF2 single point and bands in VASP, 2 runs (6 atoms): 116 to 148 s each on 8 vCPUs (AMD EPYC).", "rev-vdW-DF2 single point and bands with spin–orbit coupling in VASP, 2 runs (6 atoms): 434 to 449 s each on 16 vCPUs (AMD EPYC, Intel Xeon).", "rev-vdW-DF2 single points in VASP, 2 runs (6 atoms): 151 to 259 s each on 8 vCPUs (AMD EPYC).", "optB86b-vdW relaxation in VASP, 18 runs (3 to 6 atoms): 28 to 791 s each on 8 vCPUs (AMD EPYC, Intel Xeon).", "optB86b-vdW single point and bands in VASP, 2 runs (6 atoms): 108 to 156 s each on 8 vCPUs (AMD EPYC).", "optB86b-vdW single points in VASP, 2 runs (6 atoms): 203 to 387 s each on 8 vCPUs (AMD EPYC).", "LDA relaxation in VASP, 18 runs (3 to 6 atoms): 21 to 602 s each on 8 vCPUs (AMD EPYC, Intel Xeon).", "LDA single point and bands in VASP, 2 runs (6 atoms): 88 to 117 s each on 8 vCPUs (AMD EPYC, Intel Xeon).", "LDA single points in VASP, 2 runs (6 atoms): 293 to 327 s each on 8 vCPUs (AMD EPYC).", "LDA single points in VASP (6 atoms): 200 s on 32 vCPUs (AMD EPYC).", "HSE06-D3(BJ) single point in VASP, 4 runs (6 atoms): 985 to 1,189 s each on 32 vCPUs (AMD EPYC).", "r²SCAN+rVV10 single points with spin in VASP, 2 runs (6 atoms): 288 to 322 s each on 8 vCPUs (AMD EPYC).", "r²SCAN+rVV10 single points of the layers, together and alone, in VASP, 2 runs (6 atoms): 280 to 319 s each on 8 vCPUs (AMD EPYC)."]}